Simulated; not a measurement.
{"formula": "AcNp2F11", "space_group": "Ibam", "property": "Mössbauer parameters", "of": {"nucleus": "237Np"}, "method": {"name": "r²SCAN", "program": "dft", "known_error": "In our tests its isomer shifts missed 6 measured ones by 6 mm/s on average, of a range of 92."}, "notes": ["The parameters are for atoms at rest. They are calculated with harder PAW data than usual. Velocities are for the γ ray of 59.54 keV. They are calculated without the U, on the structure and in the magnetic order that r²SCAN+U gave. The coupling is eQVzz, for the ground level's tabulated quadrupole moment Q of +3886 mb (Stone, IAEA, INDC(NDS)-0833, 2021).", "The isomer shift is against NpAl₂, from the density at the nucleus by a straight line that is fitted to the measured shifts of 6 sites. So few sites, of which only one is in a metal, make the known error itself unsure. The one of Np(VI) was missed by 16 mm/s when it was left out of the fit. We haven't compared this nucleus's calculated couplings with measured ones.", "Spin–orbit coupling is left out, which can move the gradients at and beside Np. In our tests it moved some heavy elements' by next to nothing, and Bi's in Bi₂Se₃ by over half.", "The gradients are those of the magnetic state, whose order, uneven filling of the orbitals or slight distortion can give a site a gradient or an asymmetry that the structure's symmetry forbids.", "The remaining notes are on the crystal's structure and ground state.", "The ground state's moments on neptunium are the spins alone, without the orbital moments that spin–orbit coupling brings. The real moments on neptunium, and their order, may be quite different, or they may vanish.", "With spin–orbit coupling a gap in r²SCAN+U is usually too narrow, so it needn't be nearer the real one than the gap without.", "r²SCAN+U can choose the wrong magnetic order, or give one to a crystal that really has none."], "caution": "The crystal's structure or ground state is in some doubt; see the notes after the results.", "values": {"sites": {"Np": {"isomer_shift_mm_per_s": -6, "quadrupole_coupling_mm_per_s": null}}}, "structure": {"cell": {"a": 8.465, "b": 10.636, "c": 11.789}, "sites": [["Ac", "4a", 0, 0, 0.25], ["Np", "8j", 0.1454, 0.3202, 0], ["F", "4d", 0.5, 0, 0], ["F", "8j", 0.13, 0.7187, 0], ["F", "16k", 0.0922, 0.1866, 0.137], ["F", "16k", 0.2285, 0.0707, 0.3709]], "relaxed_in": "r²SCAN+U (U = 1 eV on Np)", "starting_structure": "a calculated one from the Alexandria database"}, "ground_state": {"method": "r²SCAN+U", "program": "dft", "energy_above_hull_meV_per_atom": 41, "magnetic_order": "antiferromagnetic", "kind_of_order_is_decided_in_this_method": false}, "notes_on_the_results": {"notes": ["At Np the calculation gives a quadrupole coupling eQVzz of −32.38 mm/s, from Vzz = −16.5 at 85° to its shortest bond (to F) and η = 0.69, with Vzz in 10²¹ V/m².", "No quadrupole coupling is given as a value, since the f shell may be partly filled, and this calculation can't be relied on for which of its orbitals are filled.", "No hyperfine field is given, since at Np it usually comes mostly from the 5f electrons' orbital moment, which needs spin–orbit coupling.", "The remaining notes are on the crystal's structure and ground state.", "The magnetic order is undecided, since the lowest states are too close to rank with confidence.", "The gap depends on the order: in r²SCAN+U and on the same k-points, another state, with a net moment of 3.0 μB per formula unit, has a gap that is 0.13 eV narrower.", "The electrons with a U may settle in several states, and this is the lowest that a search found in this cell."]}, "run_times": {"this_property": ["r²SCAN single point, 2 runs (28 atoms, spin-polarised): 79 s (3×3×3 k-mesh) and 2.2 min (96 k-points) on 16 vCPUs (Intel Xeon).", "r²SCAN single point with electric field gradients (28 atoms, 96 k-points, spin-polarised, 800 eV cutoff): 3.2 min on 16 vCPUs (AMD EPYC).", "Together these used 1.8 vCPU-hours."]}}